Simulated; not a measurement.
{"series": "The ions of LaH₃₋ₙ(vinyl)ₙ, in the gas", "what_changes": "the number of H ligands that vinyl replaces, n", "about": "These values are gathered from the members' own records, and the series may have further members that aren't given here. A pair of members is compared in the methods that have both. The methods disagree on it if two put it in opposite orders, each by more than any stated margin, and it's otherwise too close to tell if one is within that margin. Signs are counted likewise. A percentage is null where the mean size is within the margin. Agreement between methods doesn't show that they're right.", "quantities": [{"quantity": "the vertical ionisation energy, in eV", "methods_and_checks": ["Single points in PySCF, in a triple-zeta basis with diffuse functions (quadruple zeta for CCSD(T)), on ωB97X-D3(BJ) structures, with a shared spin–orbit shift and, unless the value is vertical, zero-point energy. A member may never have been made. The check that follows covers only the members that are marked as within it. On 24 measured vertical ionisation energies of transition metals' compounds (d⁰ and d¹⁰ halides and oxides, metallocenes and two carbonyls), ωB97M-V is off by a mean of 0.22 eV (2.3%), which passes the limit of 5% that was set beforehand, as do its trends."], "members": [{"member": "LaH3", "ωB97M-V": 9.11, "PBE0-D3(BJ)": 8.78, "r²SCAN-D4": 8.6, "B2GP-PLYP-D3(BJ)": 8.99, "CCSD(T)": 9.01}, {"member": "LaH(vinyl)2", "note": "LaH(vinyl)2 has 2 further La–C contacts at a bonding distance (2.77 Å) and 2 further La–H contacts at a bonding distance (2.44 Å).", "ωB97M-V": 8.5, "PBE0-D3(BJ)": 8.13, "r²SCAN-D4": 7.87, "B2GP-PLYP-D3(BJ)": 8.26, "CCSD(T)": 8.34}, {"member": "La(vinyl)3", "note": "La(vinyl)3 has 3 further La–C contacts at a bonding distance (2.81, 2.84, 2.85 Å) and 3 further La–H contacts at a bonding distance (2.47, 2.52 Å).", "ωB97M-V": 8.45, "PBE0-D3(BJ)": 8.0, "r²SCAN-D4": 7.72, "B2GP-PLYP-D3(BJ)": 8.36, "CCSD(T)": 8.36}], "agreement": {"margin": 0.05, "all methods": {"on_each_member's_sign": {"agree": 3, "disagree": 0}, "on_each_pair's_order": {"agree": 2, "disagree": 1}}, "PBE0-D3(BJ) against ωB97M-V": {"on_each_member's_sign": {"agree": 3, "disagree": 0}, "on_each_pair's_order": {"agree": 2, "disagree": 0, "too_close_to_tell": 1}, "mean_difference": -0.383, "mean_absolute_difference_as_percent_of_the_mean_size": 4.4, "mean_absolute_difference_in_changes_between_members_as_percent_of_their_mean_size": 18.2}, "r²SCAN-D4 against ωB97M-V": {"on_each_member's_sign": {"agree": 3, "disagree": 0}, "on_each_pair's_order": {"agree": 2, "disagree": 0, "too_close_to_tell": 1}, "mean_difference": -0.623, "mean_absolute_difference_as_percent_of_the_mean_size": 7.2, "mean_absolute_difference_in_changes_between_members_as_percent_of_their_mean_size": 33.3}, "B2GP-PLYP-D3(BJ) against ωB97M-V": {"on_each_member's_sign": {"agree": 3, "disagree": 0}, "on_each_pair's_order": {"agree": 2, "disagree": 0, "too_close_to_tell": 1}, "mean_difference": -0.15, "mean_absolute_difference_as_percent_of_the_mean_size": 1.7, "mean_absolute_difference_in_changes_between_members_as_percent_of_their_mean_size": 22.7}, "CCSD(T) against ωB97M-V": {"on_each_member's_sign": {"agree": 3, "disagree": 0}, "on_each_pair's_order": {"agree": 2, "disagree": 0, "too_close_to_tell": 1}, "mean_difference": -0.117, "mean_absolute_difference_as_percent_of_the_mean_size": 1.3, "mean_absolute_difference_in_changes_between_members_as_percent_of_their_mean_size": 10.6}}}, {"quantity": "the adiabatic ionisation energy, in eV", "methods_and_checks": ["Single points in PySCF, in a triple-zeta basis with diffuse functions (quadruple zeta for CCSD(T)), on ωB97X-D3(BJ) structures, with a shared spin–orbit shift and, unless the value is vertical, zero-point energy. A member may never have been made. Each ion has the lowest form that any start reached. Other isomers weren't searched for, and may lie lower. The check that follows covers only the members that are marked as within it. On 23 measured adiabatic ionisation energies of transition metals' compounds (small oxides, carbonyls, Cp compounds and three monofluorides), ωB97M-V is off by a mean of 0.22 eV (2.9%), which passes the limit of 5% that was set beforehand, as do its trends."], "members": [{"member": "LaH3", "note": "LaH3⁺ has 1 new H–H contact at a bonding distance (0.77 Å). So this value isn't comparable with an intact ion's.", "ωB97M-V": 6.59, "PBE0-D3(BJ)": 6.5, "r²SCAN-D4": 6.47, "B2GP-PLYP-D3(BJ)": 6.43, "CCSD(T)": 6.52}, {"member": "LaH(vinyl)2", "note": "LaH(vinyl)2 has 2 further La–C contacts at a bonding distance (2.77 Å) and 2 further La–H contacts at a bonding distance (2.44 Å). LaH(vinyl)2⁺ has 1 new C–C contact at a bonding distance (1.42 Å). So this value isn't comparable with an intact ion's.", "ωB97M-V": 5.05, "PBE0-D3(BJ)": 4.73, "r²SCAN-D4": 4.78, "B2GP-PLYP-D3(BJ)": 4.94, "CCSD(T)": 5.06}, {"member": "La(vinyl)3", "note": "La(vinyl)3 has 3 further La–C contacts at a bonding distance (2.81, 2.84, 2.85 Å) and 3 further La–H contacts at a bonding distance (2.47, 2.52 Å). La(vinyl)3⁺ has 1 new C–C contact at a bonding distance (1.43 Å). So this value isn't comparable with an intact ion's.", "ωB97M-V": 4.7, "PBE0-D3(BJ)": 4.33, "r²SCAN-D4": 4.38, "B2GP-PLYP-D3(BJ)": 4.61, "CCSD(T)": 4.74}], "agreement": {"margin": 0.05, "all methods": {"on_each_member's_sign": {"agree": 3, "disagree": 0}, "on_each_pair's_order": {"agree": 3, "disagree": 0}}, "PBE0-D3(BJ) against ωB97M-V": {"on_each_member's_sign": {"agree": 3, "disagree": 0}, "on_each_pair's_order": {"agree": 3, "disagree": 0}, "mean_difference": -0.26, "mean_absolute_difference_as_percent_of_the_mean_size": 4.8, "mean_absolute_difference_in_changes_between_members_as_percent_of_their_mean_size": 14.8}, "r²SCAN-D4 against ωB97M-V": {"on_each_member's_sign": {"agree": 3, "disagree": 0}, "on_each_pair's_order": {"agree": 3, "disagree": 0}, "mean_difference": -0.237, "mean_absolute_difference_as_percent_of_the_mean_size": 4.3, "mean_absolute_difference_in_changes_between_members_as_percent_of_their_mean_size": 10.6}, "B2GP-PLYP-D3(BJ) against ωB97M-V": {"on_each_member's_sign": {"agree": 3, "disagree": 0}, "on_each_pair's_order": {"agree": 3, "disagree": 0}, "mean_difference": -0.12, "mean_absolute_difference_as_percent_of_the_mean_size": 2.2, "mean_absolute_difference_in_changes_between_members_as_percent_of_their_mean_size": 3.7}, "CCSD(T) against ωB97M-V": {"on_each_member's_sign": {"agree": 3, "disagree": 0}, "on_each_pair's_order": {"agree": 3, "disagree": 0}, "mean_difference": -0.00667, "mean_absolute_difference_as_percent_of_the_mean_size": 0.7, "mean_absolute_difference_in_changes_between_members_as_percent_of_their_mean_size": 5.8}}}, {"quantity": "the adiabatic electron affinity, in eV", "methods_and_checks": ["Single points in PySCF, in a triple-zeta basis with diffuse functions (quadruple zeta for CCSD(T)), on ωB97X-D3(BJ) structures, with a shared spin–orbit shift and, unless the value is vertical, zero-point energy. A member may never have been made. Each ion has the lowest form that any start reached. Other isomers weren't searched for, and may lie lower. The check that follows covers only the members that are marked as within it. On 36 measured adiabatic electron affinities of transition metals' compounds (mostly oxides and carbonyls, with only two halides), ωB97M-V is off by a mean of 0.20 eV (9.8%), which passes the limit of 12% that was set beforehand, as do its trends."], "members": [{"member": "LaH3", "ωB97M-V": 0.72, "PBE0-D3(BJ)": 0.86, "r²SCAN-D4": 0.91, "B2GP-PLYP-D3(BJ)": 0.81, "CCSD(T)": 0.85}, {"member": "LaH(vinyl)2", "note": "LaH(vinyl)2 has 2 further La–C contacts at a bonding distance (2.77 Å) and 2 further La–H contacts at a bonding distance (2.44 Å).", "ωB97M-V": 0.43, "PBE0-D3(BJ)": 0.57, "r²SCAN-D4": 0.58, "B2GP-PLYP-D3(BJ)": 0.55, "CCSD(T)": 0.6}, {"member": "La(vinyl)3", "note": "La(vinyl)3 has 3 further La–C contacts at a bonding distance (2.81, 2.84, 2.85 Å) and 3 further La–H contacts at a bonding distance (2.47, 2.52 Å).", "ωB97M-V": 0.31, "PBE0-D3(BJ)": 0.48, "r²SCAN-D4": 0.51, "B2GP-PLYP-D3(BJ)": 0.43, "CCSD(T)": 0.49}], "agreement": {"margin": 0.05, "all methods": {"on_each_member's_sign": {"agree": 3, "disagree": 0}, "on_each_pair's_order": {"agree": 3, "disagree": 0}}, "PBE0-D3(BJ) against ωB97M-V": {"on_each_member's_sign": {"agree": 3, "disagree": 0}, "on_each_pair's_order": {"agree": 3, "disagree": 0}, "mean_difference": 0.15, "mean_absolute_difference_as_percent_of_the_mean_size": 30.8, "mean_absolute_difference_in_changes_between_members_as_percent_of_their_mean_size": 7.3}, "r²SCAN-D4 against ωB97M-V": {"on_each_member's_sign": {"agree": 3, "disagree": 0}, "on_each_pair's_order": {"agree": 3, "disagree": 0}, "mean_difference": 0.18, "mean_absolute_difference_as_percent_of_the_mean_size": 37.0, "mean_absolute_difference_in_changes_between_members_as_percent_of_their_mean_size": 12.2}, "B2GP-PLYP-D3(BJ) against ωB97M-V": {"on_each_member's_sign": {"agree": 3, "disagree": 0}, "on_each_pair's_order": {"agree": 3, "disagree": 0}, "mean_difference": 0.11, "mean_absolute_difference_as_percent_of_the_mean_size": 22.6, "mean_absolute_difference_in_changes_between_members_as_percent_of_their_mean_size": 7.3}, "CCSD(T) against ωB97M-V": {"on_each_member's_sign": {"agree": 3, "disagree": 0}, "on_each_pair's_order": {"agree": 3, "disagree": 0}, "mean_difference": 0.16, "mean_absolute_difference_as_percent_of_the_mean_size": 32.9, "mean_absolute_difference_in_changes_between_members_as_percent_of_their_mean_size": 12.2}}}, {"quantity": "the peak of the total cross section for ionisation by electrons, in Å²", "methods_and_checks": ["The binary-encounter-Bethe (BEB) model, on PySCF's Hartree–Fock orbitals with its threshold moved to DFT's ionisation energy, or on G₀W₀'s levels from ωB97X-D3(BJ). Both have core potentials beyond Ne. On 1 measured peak cross section of a transition metal's compound, BEB on Hartree–Fock's levels is off by 0.30 Å² (2.0%), but that is too few to judge."], "members": [{"member": "LaH3", "BEB on Hartree–Fock's levels": 8.28, "BEB on G₀W₀'s levels": 8.7}, {"member": "LaH(vinyl)2", "note": "LaH(vinyl)2 has 2 further La–C contacts at a bonding distance (2.77 Å) and 2 further La–H contacts at a bonding distance (2.44 Å).", "BEB on Hartree–Fock's levels": 16.4, "BEB on G₀W₀'s levels": 18.2}, {"member": "La(vinyl)3", "note": "La(vinyl)3 has 3 further La–C contacts at a bonding distance (2.81, 2.84, 2.85 Å) and 3 further La–H contacts at a bonding distance (2.47, 2.52 Å).", "BEB on Hartree–Fock's levels": 20.5, "BEB on G₀W₀'s levels": 22.8}], "agreement": {"BEB on G₀W₀'s levels against BEB on Hartree–Fock's levels": {"on_each_member's_sign": {"agree": 3, "disagree": 0}, "on_each_pair's_order": {"agree": 3, "disagree": 0}, "mean_difference": 1.51, "mean_absolute_difference_as_percent_of_the_mean_size": 10.0, "mean_absolute_difference_in_changes_between_members_as_percent_of_their_mean_size": 15.4}}}, {"quantity": "the mean static electronic polarisability, in Å³", "methods_and_checks": ["ωB97M-V without its VV10 term, in PySCF, with all electrons in x2c-TZVPPall and diffuse functions. The polarisability is the electronic part alone, from the dipole in small static fields. The check that follows covers only the members that are marked as within it. On 16 measured polarisabilities (of hydrides, halides, three metallocenes and OsO4), ωB97M-V is off by a mean of 0.31 Å³ (3.6%), which passes the limit of 6% that was set beforehand, as do its trends."], "members": [{"member": "LaH3", "ωB97M-V": 9.23}, {"member": "LaH(vinyl)2", "note": "LaH(vinyl)2 has 2 further La–C contacts at a bonding distance (2.77 Å) and 2 further La–H contacts at a bonding distance (2.44 Å).", "ωB97M-V": 15.0}, {"member": "La(vinyl)3", "note": "La(vinyl)3 has 3 further La–C contacts at a bonding distance (2.81, 2.84, 2.85 Å) and 3 further La–H contacts at a bonding distance (2.47, 2.52 Å).", "ωB97M-V": 18.1}]}]}